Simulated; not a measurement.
{"title": "SiH₂CH₃* → SiH(CH₃)* + H*, at neighbouring atoms of two dimers in one row (Si–SiH₂CH₃ and Si–H) on Si(001)-2×1", "sort": "decomposition of an adsorbed fragment", "process": "epitaxy on Si from the vapour, or its doping, pretreatment or contamination", "equation": "SiH₂CH₃* → SiH(CH₃)* + H*", "surface": "Si(001)-2×1: rows of dimers, eight to a cell. It is clean but for the reacting site. The site is neighbouring atoms of two dimers in one row (Si and Si), of which the first bears SiH₂CH₃ and the second H. In the equation, * marks a group on the surface.", "series": [{"series": "decomposition of an adsorbed fragment, as the site changes (reaction: SiH₂CH₃* → SiH(CH₃)* + H*; crystal: Si; face: (001)-2×1; cover of the other sites: none; other atom's group: H)", "what_changes": "the site", "here": "at neighbouring atoms of two dimers in one row (Si–SiH₂CH₃ and Si–H)"}, {"series": "decomposition of an adsorbed fragment, as the reaction changes (crystal: Si; face: (001)-2×1; cover of the other sites: none; site: neighbouring atoms of two dimers in one row; other atom's group: H)", "what_changes": "the reaction", "here": "SiH₂CH₃* → SiH(CH₃)* + H*, at neighbouring atoms of two dimers in one row (Si–SiH₂CH₃ and Si–H)"}, {"series": "decomposition of an adsorbed fragment, as the crystal changes (reaction: SiH₂CH₃* → SiH(CH₃)* + H*; face: (001)-2×1; cover of the other sites: none; site: neighbouring atoms of two dimers in one row; other atom's group: H)", "what_changes": "the crystal", "here": "Si, at neighbouring atoms of two dimers in one row (Si–SiH₂CH₃ and Si–H)"}], "method": {"slab": "The slab has 7 atomic layers, and was built at the bulk's r²SCAN+rVV10 lattice constants. Its lowest two layers are held, as is the underside's ending of H. The top's reconstruction and cover were chosen, and weren't tested against others. For this record DFT relaxed all but the 64 held atoms of the slab's 152 (Si₁₁₃CH₃₈), in a periodic cell of 15.37 by 15.37 Å at 90° (2.36 nm²) that is 25 Å high.", "dft": "Plane-wave PAW DFT in our DFT code, with a cutoff of 510 eV (around which the plane waves fade out), the single k-point (0.25, 0.25), Gaussian smearing of 0.02 eV and a dipole correction. Structures were converged on r²SCAN+rVV10's own forces, to 0.03 eV/Å unless a doubt says otherwise, by our optimiser, in which a learned potential only chooses the next point. Each energy is then a single point with a search for lower electronic states, magnetic ones included. The values in HSE06-D3(BJ), rev-vdW-DF2 and RPBE are such single points on r²SCAN+rVV10's structures, and not those methods' own minima or saddles. RPBE has no dispersion term, so can put a state that dispersion binds, as it does a large adsorbed molecule, far too high.", "search": "Paths were searched with the potential PET-MAD (PET-MAD-S 1.6, learned from r²SCAN without spin), with D3(BJ) added. From 10 choices of reacting atoms it relaxed 98 poses with the bonds half made, tried to climb from 16 of them to saddles, and drove the bonds from 10 other starts, and found 9 paths, repeats included. The choices were of these sorts: the group's H moves to a surface Si atom that is bonded to its site, and its Si atom bonds to a surface Si atom that is bonded to its site; the group's H moves to a surface Si atom that is bonded to its site, and its Si atom bonds to a surface Si atom that is two bonds from its site; the group's H moves to a surface Si atom that is bonded to its site, and its Si atom bonds to a surface Si atom that is three or more bonds from its site; the group's H moves to a surface Si atom that is two bonds from its site, and its Si atom bonds to a surface Si atom that is bonded to its site; the group's H moves to a surface Si atom that is two bonds from its site, and its Si atom bonds to a surface Si atom that is three or more bonds from its site; the group's H moves to a surface Si atom that is three or more bonds from its site, and its Si atom bonds to a surface Si atom that is bonded to its site; the group's H moves to a surface Si atom that is three or more bonds from its site, and its Si atom bonds to a surface Si atom that is two bonds from its site; the group's H moves to a surface Si atom that is three or more bonds from its site, and its Si atom bonds to a surface Si atom that is three or more bonds from its site. 3 of the lowest paths were then tried in DFT. The record gives one that runs downhill from the gas if there is one, and otherwise the lowest, preferring those without side reactions. Each saddle has a negative curvature in DFT, and was followed down on both sides. A lower path, or another reaction altogether, may exist.", "zero_point_terms": "They are harmonic, from the vibrations of 13 atoms at and around the reacting bonds, with all the others held. Each is for r²SCAN+rVV10's own states, and needn't suit a method whose value is between others."}, "known_errors": ["This sort of step missed our check against measurements. Against a barrier that we estimated from the measured lifetime of SiH₃ on Si(001) and an assumed prefactor, with zero-point terms added and the lowest of our mechanisms, r²SCAN+rVV10 was 0.34 eV too low (36% of its size). On the same structures the error was 0.34 eV (37%) in HSE06-D3(BJ), 0.53 eV (56%) in rev-vdW-DF2, 0.40 eV (43%) in RPBE.", "In 94 random steps of this kind, a second search with two to four times the tries found a path more than 0.1 eV lower, or one with no barrier, in 6, where barriers averaged 1.0 eV. Six slower ones hadn't ended, and neither search can find a mechanism that wasn't among its routes.", "On our structures, mostly of non-metals, VASP's single points repeated 133 of r²SCAN+rVV10's barriers to 0.008 eV on average (1% of their mean size), and 159 reaction energies to 0.012 eV (1%). A finer k-mesh moved such values by under 0.01 eV on average (under 1%), and by 0.17 eV at most.", "Energies are electronic ones, extrapolated to no smearing, with no zero-point, thermal or entropy terms and no spin–orbit coupling. They hold for this slab and coverage, and the slab's size wasn't varied for this case."], "doubts": ["Some of these results are doubtful; see the notes after them."], "reacting_bonds": {"site_and_mechanism": "the group's H moves to a surface Si atom that is bonded to its site, and its Si atom bonds to a surface Si atom that is bonded to its site", "bonds_to_form": ["H151–Si12", "Si146–Si12"], "bonds_to_break": ["Si146–H151"], "bonds_free_to_break_or_stay": ["Si11–Si12"]}, "outcome": "Two saddles were found on the path.", "values": [{"quantity": "barrier"}, {"quantity": "reverse barrier"}, {"quantity": "reaction energy", "definition": "The energy of the path's end less that of the surface before the step. It's negative where the step releases energy. The product is the minimum in which this path ends, and may not be the lowest.", "eV": {"r²SCAN+rVV10": -0.18, "HSE06-D3(BJ)": -0.18, "rev-vdW-DF2": -0.11, "RPBE": 0.03}, "agreement": "The slab's 3 methods with dispersion agree on the sign, and span 0.07 eV, or 39% of r²SCAN+rVV10's value.", "zero_point_term_to_add_eV": {"r²SCAN+rVV10": 0.0}}, {"quantity": "reaction energy to the lowest product found", "definition": "The same equation's energy, to the lowest product of a separate search over sites and conformers, which a learned potential proposed and DFT relaxed. No path to that product was calculated. This case's series take this value. Its route or site, before it relaxed: the group's H moves to a surface Si atom that is bonded to its site, and its Si atom bonds to a surface Si atom that is two bonds from its site. In it Si7 is bonded to Si23, Si8, Si19 and Si146; Si12 is bonded to H151, Si24, Si28 and Si11; Si146 is bonded to H152, C147, Si7 and Si11; H151 is bonded to Si12. Its total moment in r²SCAN+rVV10 is 2.0 μB, unlike that of the path's end.", "eV": {"r²SCAN+rVV10": -0.9, "HSE06-D3(BJ)": -0.8, "rev-vdW-DF2": -0.63, "RPBE": -0.51}, "agreement": "The slab's 3 methods with dispersion agree on the sign, and span 0.27 eV, or 30% of r²SCAN+rVV10's value. RPBE, without dispersion, has the same sign as r²SCAN+rVV10."}], "notes": ["HSE06-D3(BJ)'s values are less sure, since the program warned of the surface before the step, saddle 1, saddle 2 and the path's end (dispersion reference change)."], "states": {"about": "All of these are r²SCAN+rVV10's, unless a key names another method. An atom's number is its place in the cell, and a bonded neighbour is any atom within about 1.3 times the sum of the covalent radii, which at a saddle can be a mere contact. Energies count from the surface before the step, with any arriving gas far away. An imaginary wavenumber is from DFT's curvature along a direction that the optimiser's model gave, so its size is a lower limit. Stiff vibrations are the harmonic ones above 1300 cm⁻¹, of the atoms around the reacting bonds alone. Bader's charges are left out where their basins were doubtful, and on a slab with covalent bonds between like atoms, where their signs can mislead. Löwdin's are on another scale, and are too positive by the electrons that their orbitals miss, as their mean shows. Atoms' moments are Hirshfeld's. A slab's gap and edges are those of the whole thin slab at its k-points, surface states and underside included, so they aren't the material's own. Those points omit Γ, so they can overstate even the slab's gap, and serve only to compare states. The dipole is the whole cell's, and is positive where its positive end is on top.", "in_order": [{"state": "the surface before the step", "is": "a minimum", "energy_eV": 0.0, "lengths_Å": {"H151–Si12": 4.57, "Si146–Si12": 3.95, "Si146–H151": 1.49, "Si11–Si12": 2.4}, "stiff_vibrations_per_cm": [1446, 1451, 2180, 2188, 3022, 3108, 3111], "bonded_neighbours_Å": {"Si11": "Si146 2.35, Si27 2.36, Si23 2.36, Si12 2.40", "Si12": "Si24 2.34, Si28 2.35, Si11 2.40", "Si146": "H151 1.49, H152 1.49, C147 1.87, Si11 2.35", "H151": "Si146 1.49"}, "loewdin_charges_e": {"Si11": 0.0, "Si12": 0.04, "Si146": 0.61, "H151": -0.08, "mean of all atoms": 0.04}, "moments_muB": {"cell": 0.0, "Si16": 0.56, "Si12": -0.55}, "gap_eV": {"r²SCAN+rVV10": 0.58, "HSE06-D3(BJ)": 0.94}, "band_edges_from_the_vacuum_eV": {"r²SCAN+rVV10": {"highest_filled": -5.1, "lowest_empty": -4.52}, "HSE06-D3(BJ)": {"highest_filled": -5.26, "lowest_empty": -4.32}}, "dipole_e_Å": -0.06}, {"state": "the path's start", "is": "a minimum", "energy_eV": 0.01, "lengths_Å": {"H151–Si12": 3.68, "Si146–Si12": 3.81, "Si146–H151": 1.49, "Si11–Si12": 2.4}}, {"state": "saddle 1", "is": "a saddle", "energy_eV": 0.51, "lengths_Å": {"H151–Si12": 2.27, "Si146–Si12": 2.98, "Si146–H151": 1.54, "Si11–Si12": 2.36}, "angles_deg": {"Si146–H151–Si12": 101, "Si11–Si12–H151": 80, "H151–Si146–Si12": 48, "Si11–Si12–Si146": 50}, "imaginary_wavenumber_per_cm": 117, "stiff_vibrations_per_cm": [1443, 1449, 1873, 2204, 3030, 3114, 3121], "bonded_neighbours_Å": {"Si11": "Si146 2.34, Si27 2.35, Si23 2.36, Si12 2.36", "Si12": "Si28 2.32, Si24 2.32, Si11 2.36", "Si146": "H152 1.49, H151 1.54, C147 1.86, Si11 2.34", "H151": "Si146 1.54"}, "loewdin_charges_e": {"Si11": -0.02, "Si12": 0.26, "Si146": 0.65, "H151": -0.09, "mean of all atoms": 0.04}, "gap_eV": {"r²SCAN+rVV10": 0.44, "HSE06-D3(BJ)": 0.77}, "dipole_e_Å": 0.04}, {"state": "intermediate 1", "is": "a minimum", "energy_eV": 0.37, "lengths_Å": {"H151–Si12": 1.66, "Si146–Si12": 2.62, "Si146–H151": 1.72, "Si11–Si12": 2.4}}, {"state": "saddle 2", "is": "a saddle", "energy_eV": 0.54, "lengths_Å": {"H151–Si12": 1.52, "Si146–Si12": 2.58, "Si146–H151": 2.48, "Si11–Si12": 2.77}, "angles_deg": {"Si146–H151–Si12": 76, "Si11–Si12–H151": 118, "H151–Si146–Si12": 35, "Si11–Si12–Si146": 49}, "imaginary_wavenumber_per_cm": 149, "stiff_vibrations_per_cm": [1436, 1442, 2041, 2214, 3024, 3105, 3123], "bonded_neighbours_Å": {"Si11": "Si146 2.22, Si27 2.34, Si23 2.35, Si12 2.77", "Si12": "H151 1.52, Si24 2.35, Si28 2.36, Si146 2.58, Si11 2.77", "Si146": "H152 1.48, C147 1.85, Si11 2.22, Si12 2.58", "H151": "Si12 1.52"}, "loewdin_charges_e": {"Si11": 0.12, "Si12": 0.13, "Si146": 0.65, "H151": -0.03, "mean of all atoms": 0.04}, "gap_eV": {"r²SCAN+rVV10": 0.39, "HSE06-D3(BJ)": 0.73}, "dipole_e_Å": 0.17}, {"state": "the path's end", "is": "a minimum", "energy_eV": -0.18, "lengths_Å": {"H151–Si12": 1.5, "Si146–Si12": 2.35, "Si146–H151": 3.23, "Si11–Si12": 3.67}, "stiff_vibrations_per_cm": [1442, 1447, 2108, 2152, 3025, 3108, 3113], "bonded_neighbours_Å": {"Si11": "Si27 2.33, Si146 2.33, Si23 2.33", "Si12": "H151 1.50, Si146 2.35, Si24 2.35, Si28 2.35", "Si146": "H152 1.49, C147 1.87, Si11 2.33, Si12 2.35", "H151": "Si12 1.50"}, "loewdin_charges_e": {"Si11": -0.01, "Si12": 0.13, "Si146": 0.49, "H151": -0.06, "mean of all atoms": 0.04}, "moments_muB": {"cell": 0.0, "Si16": 0.58, "Si11": -0.57}, "gap_eV": {"r²SCAN+rVV10": 0.57, "HSE06-D3(BJ)": 0.94}, "dipole_e_Å": -0.03}]}, "structures": {"about": "Positions in Å of the reacting groups and the atoms that hold them, with the vacuum along +z. The slab is periodic in its plane, so two bonded atoms may be printed a cell apart. The minima and saddles are r²SCAN+rVV10's.", "the path's start": "Si11 8.37 7.66 15.02; Si12 10.76 7.70 14.91; Si23 7.81 5.71 13.80; Si24 11.44 5.79 13.75; Si27 7.79 9.59 13.80; Si28 11.45 9.62 13.77; Si146 7.80 7.55 17.30; C147 6.18 6.68 17.62; H151 8.92 6.84 17.98; H152 7.77 8.94 17.84", "saddle 1": "Si11 8.33 7.69 14.89; Si12 10.66 7.77 14.50; Si23 7.79 5.67 13.79; Si24 11.46 5.73 13.71; Si27 7.78 9.69 13.78; Si28 11.45 9.83 13.81; Si146 9.16 7.79 17.08; C147 8.66 6.54 18.37; H151 10.66 7.60 16.77; H152 9.09 9.19 17.57", "saddle 2": "Si11 8.20 7.67 14.85; Si12 10.96 7.75 14.89; Si23 7.81 5.62 13.78; Si24 11.42 5.76 13.73; Si27 7.83 9.70 13.74; Si28 11.40 9.78 13.78; Si146 9.24 7.81 16.81; C147 9.58 6.45 18.02; H151 11.66 7.70 16.24; H152 9.52 9.18 17.32", "the path's end": "Si11 7.80 7.68 15.09; Si12 11.47 7.70 15.16; Si23 7.75 5.72 13.82; Si24 11.47 5.81 13.77; Si27 7.74 9.61 13.78; Si28 11.48 9.60 13.77; Si146 9.60 7.80 16.57; C147 9.64 6.52 17.94; H151 12.76 7.67 15.92; H152 9.60 9.17 17.16"}, "notes_on_the_results": {"doubts": ["In at least one state a bare dimer is flat, with opposed spins, where the clean face's are buckled. ", "The single point of the lowest product has a force of 0.10 eV/Å, where the run that made its structure had 0.01.", "The program warned of the electronic state or energy of the lowest product (changed order).", "The program warned of the lowest product in HSE06-D3(BJ) (dispersion reference change)."]}, "run_times": ["relaxations with the learned potential PET-MAD and D3(BJ) (152 atoms): 78 s on 8 vCPUs (AMD EPYC).", "r²SCAN+rVV10 relaxation in our DFT code, with the learned potential PET-MAD choosing the steps, 13 runs (152 atoms): 72 to 1,306 s each on 16 vCPUs (AMD EPYC, Intel Xeon).", "r²SCAN+rVV10 single point in our DFT code, with a search for lower electronic states, 18 runs (152 atoms): 179 to 1,489 s each on 16 vCPUs (AMD EPYC, Intel Xeon).", "search for the step's paths with the learned potential PET-MAD and D3(BJ) (152 atoms): 3,194 s on 16 vCPUs (Intel Xeon).", "r²SCAN+rVV10 search for saddles and their ends in our DFT code, with the learned potential PET-MAD choosing the steps (152 atoms): 3,625 s on 16 vCPUs (AMD EPYC).", "rev-vdW-DF2 single point in our DFT code, with a search for lower electronic states, 2 runs (152 atoms): 184 to 489 s each on 16 vCPUs (Intel Xeon).", "RPBE single point in our DFT code, with a search for lower electronic states, 2 runs (152 atoms): 220 to 224 s each on 16 vCPUs (AMD EPYC, Intel Xeon).", "HSE06-D3(BJ) single point in our DFT code, with a search for lower electronic states, 2 runs (152 atoms): 22 to 29 s each on one H100.", "rev-vdW-DF2 single points on 3 structures in our DFT code, with a search for lower electronic states (152 atoms): 472 s on 16 vCPUs (AMD EPYC).", "RPBE single points on 3 structures in our DFT code, with a search for lower electronic states (152 atoms): 212 s on 16 vCPUs (AMD EPYC).", "HSE06-D3(BJ) single points on 3 structures in our DFT code, with a search for lower electronic states (152 atoms): 68 s on one H100.", "r²SCAN+rVV10 force constants by finite differences in our DFT code, 4 runs (152 atoms): 1,434 to 6,592 s each on 16 vCPUs (Intel Xeon).", "search for the lowest product with the learned potential PET-MAD and D3(BJ) (152 atoms): 694 s on 16 vCPUs (AMD EPYC)."]}